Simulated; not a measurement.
{"formula": "UHIBr", "space_group": "R3m", "property": "orbital make-up of the electronic states", "method": {"name": "r²SCAN+rVV10, with Löwdin's projections of the states", "program": "our DFT code", "known_error": "In our tests on 61 crystals, our DFT code and VASP agreed within 0.05 eV on a centre and 1 point on a share nine times in ten, but another choice of orbitals often changes a share by 10 to 60% of itself, and typically moves a centre by 0.1 eV, or by 0.3 for an early metal's d and 0.7 for a metal's p."}, "notes": ["Our DFT code projects the states on free atoms' orbitals, made orthogonal by Löwdin's method, and our own script averages over energy, so counts and shares are approximate.", "A shell's centre is the mean energy of the middle 80% of its filled states, over all its element's atoms, and its marks are the means around their 10% and 90% points. Its count includes its share of the bonds, so a formally empty shell has one too.", "Energies are from the valence-band top, and states are counted down to −12 eV, or −17 for U 6d, I 5p and Br 4p. A shell may have gaps between its marks, so its centre is a mean and needn't be a level. Weight in a distant band can pull a mark far out, and the centre too.", "In reality the 5f states of U are much changed by spin–orbit coupling and by correlation, which are left out, so their figures are only a rough guide.", "The shares of the highest filled and the lowest empty state are means over any states that are degenerate with them. Those within 0.3 eV can differ, since a flatter band nearby can outweigh that state.", "The rest of the states lies in shells that aren't named, such as most elements' outer s, or in no orbital, as between the atoms. Most metals' empty p shells aren't projected on, so their neighbours' counts and shares take in part of that weight.", "The d shell of U is wide enough to take in part of the neighbours' states, so its weight in the filled states can be too high.", "These states are calculated without spin–orbit coupling, which would split Br 4p and I 5p.", "The remaining notes are on the crystal's structure and ground state.", "A partly filled 5f shell has several states in r²SCAN, and a calculation can end in one that is up to 0.1 eV per atom above the lowest, with another gap and another ranking of the magnetic orders.", "The ground state's moments on uranium are the spins alone, without the orbital moments that spin–orbit coupling brings. The real moments on uranium, and their order, may be quite different, or they may vanish.", "r²SCAN puts the filled 5f levels of uranium too high and the empty ones too low, so the real gap may be much wider than r²SCAN's, as it was by 1.5 to 2 eV in our tests of three dioxides.", "With spin–orbit coupling a gap in r²SCAN+rVV10 is usually too narrow, so it needn't be nearer the real one than the gap without.", "r²SCAN+rVV10 can choose the wrong magnetic order, or give one to a crystal that really has none."], "structure": {"cell": {"a": 4.034, "c": 22.236}, "sites": [["U", "3a", 0, 0, 0], ["H", "3a", 0, 0, 0.3317], ["I", "3a", 0, 0, 0.5678], ["Br", "3a", 0, 0, 0.7537]], "relaxed_in": "r²SCAN+rVV10", "starting_structure": "a calculated one from the Alexandria database"}, "values": {"filled_shells": {"U 6d": {"electrons_per_atom": 2.1, "centre_eV": null, "lower_mark_eV": null, "upper_mark_eV": -2.5}, "U 5f": {"electrons_per_atom": 3.2, "centre_eV": -0.33, "lower_mark_eV": -2.4, "upper_mark_eV": 0.0}, "H 1s": {"electrons_per_atom": 1.1, "centre_eV": -4.37, "lower_mark_eV": -6.1, "upper_mark_eV": -3.2}, "I 5p": {"electrons_per_atom": 5.1, "centre_eV": -3.66, "lower_mark_eV": -5.2, "upper_mark_eV": -2.8}, "Br 4p": {"electrons_per_atom": 5.2, "centre_eV": -4.7, "lower_mark_eV": -5.8, "upper_mark_eV": -3.7}}, "shares_within_0.3_eV_of_the_valence_band_top_percent": {"U 5f": 92, "U 6d": 3, "I 5p": 2, "Br 4p": 2, "the rest": 1}, "shares_within_0.3_eV_of_the_conduction_band_bottom_percent": {"U 5f": 77, "U 6d": 15, "I 5p": 2, "Br 4p": 2, "the rest": 4}, "shares_of_the_highest_filled_state_percent": {"U 5f": 90, "U 6d": 3, "I 5p": 3, "Br 4p": 2, "H 1s": 1, "the rest": 1}, "shares_of_the_lowest_empty_state_percent": {"U 5f": 49, "U 6d": 35, "I 5p": 4, "Br 4p": 4, "H 1s": 1, "the rest": 7}}, "ground_state": {"method": "r²SCAN+rVV10", "program": "our DFT code", "energy_above_hull_meV_per_atom": 1, "magnetic_order": "antiferromagnetic"}, "notes_on_the_results": {"notes": ["Part of U 6d lies far down, among the s bands, which pull its lower mark down to −11.5 eV, and can pull its centre too, which comes out at −4.76 eV, so neither is given as a value."]}, "run_times": {"this_property": ["Our DFT code, r²SCAN+rVV10 single point with density of states (16 atoms, 80 k-points, 504-point k-mesh for the density of states, spin-polarised): 6.0 min on 16 vCPUs (Intel Xeon)."]}}